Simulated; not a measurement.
{"formula": "SrSb2", "space_group": "P2_1/m", "property": "Seebeck coefficient against doping and temperature", "of": {"carriers": "electrons"}, "method": {"name": "Boltzmann equation at a constant relaxation time, on HSE06's bands with spin–orbit coupling, as our own script fitted them to its levels and r²SCAN's", "program": "The DFT code and BoltzTraP2 26.3.1", "known_error": "In our tests on five undoped semimetals at 300 K, it had the wrong sign in two, and missed the measured coefficients by 8 to 79 μV/K, while it gave another, Fe₂VAl, a false gap of about 1 eV. In later tests with the DFT code on ScAs and WSi₂, whose bands overlap by over 1 eV, it had the right signs, and missed their small coefficients by up to 7 μV/K. In our tests on 16 doped crystals with gaps under 1 eV in r²SCAN, it missed 66 measured coefficients by 20 μV/K in the median, and nine in ten by under 70."}, "notes": ["BoltzTraP2 interpolated the bands from 588 k-points that symmetry leaves distinct, and misses further points near the edges by about 4 meV.", "Each mass is that of one parabolic band with as many electrons and the same conductivity or Seebeck coefficient. Those are of the electrons alone, and count the undoped crystal's own among them.", "The values without an axis are for grains of all orientations side by side. In so low a symmetry the axes are the conductivity's principal ones, which are found anew at each doping and temperature.", "While one sign of carrier conducts, the coefficient depends on how the relaxation time changes with energy, and not on its length. The second set of values has scattering in proportion to the density of states, which in doped crystals missed measurements by more, nearly always falling short, and sometimes had the wrong sign.", "The highest power factor is sought among the dopings of 10¹⁷ to 10²¹ per cm³ that give the coefficient the carriers' own sign, and leave the Fermi level within 0.5 eV of the gap.", "Doping only moves the Fermi level in the static crystal's bands, which is crude at 10²¹ per cm³. Phonon drag and polarons are left out, and whether the crystal can be so doped or so heated isn't calculated."], "caution": "Some of these results are doubtful; see the notes after them.", "structure": {"cell": {"a": 4.908, "b": 4.296, "c": 9.224, "beta": 100.86}, "sites": [["Sr", "2e", 0.1016, 0.25, 0.2145], ["Sb", "2e", 0.4371, 0.25, 0.8909], ["Sb", "2e", 0.6883, 0.25, 0.4808]], "relaxed_in": "r²SCAN+rVV10", "starting_structure": "a calculated one from the Materials Project"}, "values": {"net_doping_per_cm3": [1e+18, 1e+19, 1e+20, 1e+21], "seebeck_coefficient_microvolt_per_K": {"300 K": [-64, -267, -162, -53], "600 K": [-25, -99, -232, -98], "900 K": [-44, -64, -193, -131]}, "seebeck_coefficient_with_scattering_by_density_of_states_microvolt_per_K": {"300 K": [96, -65, -19, -32], "600 K": [74, 71, -19, -54], "900 K": [50, 50, 28, -61]}, "seebeck_coefficient_by_axis_microvolt_per_K": {"best conducting": {"300 K": [41, -282, -160, -56], "600 K": [15, -53, -235, -102], "900 K": [-17, -37, -178, -133]}, "second": {"300 K": [-202, -268, -174, -50], "600 K": [-96, -171, -235, -94], "900 K": [-99, -119, -220, -128]}, "third": {"300 K": [-170, -227, -131, -52], "600 K": [-27, -95, -209, -97], "900 K": [-12, -31, -166, -132]}}, "conductivity_over_relaxation_time_1e18_per_ohm_m_s": {"300 K": [0.5, 1.4, 11, 76], "600 K": [3.3, 3.3, 9.6, 73], "900 K": [8.1, 8.2, 11, 68]}, "conductivity_over_relaxation_time_by_axis_1e18_per_ohm_m_s": {"best conducting": {"300 K": [0.83, 1.8, 14, 110], "600 K": [5.5, 5.3, 13, 110], "900 K": [13, 13, 17, 100]}, "second": {"300 K": [0.47, 1.7, 14, 92], "600 K": [3.1, 3.4, 12, 88], "900 K": [8.1, 8.3, 13, 82]}, "third": {"300 K": [0.22, 0.79, 4.5, 25], "600 K": [1.2, 1.3, 3.6, 24], "900 K": [3.2, 3.2, 4.1, 23]}}, "undoped_seebeck_coefficient_microvolt_per_K": {"300 K": 42, "600 K": -17, "900 K": -42}, "undoped_seebeck_coefficient_with_scattering_by_density_of_states_microvolt_per_K": {"300 K": 122, "600 K": 74, "900 K": 50}, "undoped_seebeck_coefficient_by_axis_microvolt_per_K": {"best conducting": {"300 K": 124, "600 K": 22, "900 K": -15}, "second": {"300 K": -88, "600 K": -86, "900 K": -96}, "third": {"300 K": -86, "600 K": -19, "900 K": -10}}, "undoped_conductivity_over_relaxation_time_1e18_per_ohm_m_s": {"300 K": 0.53, "600 K": 3.3, "900 K": 8.1}, "undoped_conductivity_over_relaxation_time_by_axis_1e18_per_ohm_m_s": {"best conducting": {"300 K": 0.98, "600 K": 5.5, "900 K": 13}, "second": {"300 K": 0.42, "600 K": 3.1, "900 K": 8.1}, "third": {"300 K": 0.19, "600 K": 1.2, "900 K": 3.2}}, "undoped_carriers_of_each_sign_per_cm3": {"300 K": 1.2e+18, "600 K": 1.3e+19, "900 K": 4.4e+19}, "fermi_level_above_the_conduction_band_bottom_eV": {"300 K": [-0.04, 0.01, 0.08, 0.23], "600 K": [-0.08, -0.06, 0.03, 0.22], "900 K": [-0.1, -0.09, -0.02, 0.2]}, "conductivity_mass_in_electron_masses": {"300 K": [0.19, 0.21, 0.26, 0.37], "600 K": [0.29, 0.29, 0.31, 0.39], "900 K": [0.35, 0.35, 0.35, 0.41]}, "seebeck_mass_in_electron_masses": {"300 K": [0.82, 0.94, 1.5, 1.8], "600 K": [1.5, 1.5, 1.6, 1.8], "900 K": [1.6, 1.7, 1.7, 1.7]}, "highest_power_factor_over_relaxation_time_1e10_W_per_m_K2_s": {"300 K": 32, "600 K": 78, "900 K": 120}, "doping_at_that_power_factor_per_cm3": {"300 K": 2e+20, "600 K": 5e+20, "900 K": 8e+20}, "seebeck_coefficient_at_that_power_factor_microvolt_per_K": {"300 K": -117, "600 K": -142, "900 K": -148}, "gap_of_these_bands_eV": 0.07}, "ground_state": {"method": "r²SCAN+rVV10", "program": "dft", "energy_above_hull_meV_per_atom": 0, "magnetic_order": "none"}, "notes_on_the_results": {"notes": ["The bands are r²SCAN's, corrected by a fit to HSE06's own levels at 76 k-points. Near the edges the fit misses a point that is left out of it by about 13 meV, on average.", "The bands have a gap of 0.07 eV, against a gap of 0.05 eV in r²SCAN with spin–orbit coupling. A narrow gap or an overlap can change much with the method, and these results with it. HSE06 was made self-consistent on a thin k-mesh, which can widen a narrow gap by about 0.05 eV.", "Within 0.3 eV of their bottom, the conduction bands have minima at a point near k = (0.51, 0.02, −0.21) (2 valleys), at a point near k = (0.06, 0.42, −0.4) (2 valleys, 0.06 eV higher), at a point near k = (0.02, 0.44, 0) (2 valleys, 0.10 eV higher), at a point near k = (0.13, 0, 0.17) (2 valleys, 0.11 eV higher) and further off at other points. Here k is in the reciprocal axes of the conventional cell. Near the conduction band's bottom the fit misses one of HSE06's own levels by 36 meV, so a valley there may be only the fit's, and the electrons' masses and coefficients may be well off. Valleys with a barrier of under 15 meV between them count as one.", "If the real crystal has a gap, even HSE06 may leave it too narrow or closed, since the structure was relaxed without one, which can move the bonds that set it.", "The undoped crystal's own electrons and holes change the coefficient by 10 μV/K or more up to 10¹⁹ per cm³ at 300 K, up to 10²⁰ at 600 K and up to 10²⁰ at 900 K, and the second set's often at heavier doping and lower temperature too. Those values hang on the gap, and on giving electrons and holes the same relaxation time.", "The undoped values hang on the gap, and the coefficient above all on the assumption that electrons and holes have the same relaxation time. At 600 and 900 K the two sets disagree even in its sign, so the bands alone don't settle it.", "The remaining notes are on the crystal's structure and ground state.", "Learned potentials relaxed some other structures of this formula and put them higher, and DFT didn't calculate them, so one may still be lower.", "The ground state's bands, in r²SCAN+rVV10, touch or overlap only slightly, and that functional can close a real gap."]}, "run_times": {"this_property": ["r²SCAN single point, 2 runs (6 atoms): 7 s (48 k-points) and 12 s (216 k-points) on 4 vCPUs (AMD EPYC).", "r²SCAN single point with band energies, 2 runs (6 atoms, 147 k-points): 9 s (bands at 196 k-points) and 19 s (bands at 1,088 k-points) on 16 vCPUs (AMD EPYC).", "r²SCAN single point with band energies, 4 runs (6 atoms, 147 k-points): from 12 s (bands at 44 k-points) to 19 s (bands at 78 k-points) on 4 vCPUs (AMD EPYC), summing to 59 s.", "r²SCAN+SOC single point with band energies, 10 runs (6 atoms, 96 k-points): from 10 s (bands at 11 k-points) to 32 s (bands at 129 k-points) on 16 vCPUs (AMD EPYC), summing to 3.1 min.", "Gaussian-process model of a hybrid's correction to the bands, 4 runs: 1 to 2 s each on 4 vCPUs (AMD EPYC), summing to 5 s.", "HSE06+SOC single point with band energies, 3 runs (6 atoms, 24 k-points, light settings): from 93 s (bands at 20 k-points) to 2.2 min (bands at 25 k-points) on 16 vCPUs (AMD EPYC), summing to 5.7 min.", "BoltzTraP2, band interpolation and Boltzmann transport (6 atoms, 6 bands, 588 irreducible k-points): 30 s on 4 vCPUs (AMD EPYC).", "BoltzTraP2, band interpolation and search for valleys (6 atoms, 6 bands, 588 irreducible k-points): 26 s on 4 vCPUs (AMD EPYC).", "Together these used 2.6 vCPU-hours."]}}